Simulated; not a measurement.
{"formula": "MgCd3Cl8", "space_group": "R-3m", "property": "band gap", "method": {"name": "HSE06, without phonons or spin–orbit coupling, but for the values that name the coupling", "program": "dft"}, "structure": {"cell": {"a": 7.57, "c": 17.491}, "sites": [["Mg", "3a", 0, 0, 0], ["Cd", "9e", 0.5, 0, 0], ["Cl", "6c", 0, 0, 0.251], ["Cl", "18h", 0.16, 0.84, 0.0807]], "relaxed_in": "r²SCAN+rVV10", "starting_structure": "a calculated one from the Alexandria database"}, "values": {"band_gap_eV": 5.11, "gap_type": "direct", "valence_top_at": "Γ", "conduction_bottom_at": "Γ", "least_direct_gap_eV": 5.11, "band_gap_with_spin_orbit_eV": 5.1}, "ground_state": {"method": "r²SCAN+rVV10", "program": "dft", "energy_above_hull_meV_per_atom": 7, "band_gap_eV": 4.3, "magnetic_order": "none"}, "notes_on_the_results": {"notes": ["The gap with spin–orbit coupling is HSE06's, less the 0.01 eV that the coupling takes from the gap in r²SCAN on this structure.", "The remaining notes are on the crystal's structure and ground state.", "The crystal's relaxation began in space group C2/m with 12 atoms in the primitive cell, and ended within 0.03 Å of the higher symmetry of space group R-3m."], "on_the_method": {"known_error": "In our tests on ten ionic halides to which it gave 4 to 6 eV, HSE06 was 1.1 to 2.6 eV narrower than the measured band gap."}}, "run_times": {"this_property": ["HSE06 single point with band energies (12 atoms, 3×3×3 k-mesh, bands at 4 k-points): 27 s on 16 vCPUs (AMD EPYC).", "r²SCAN single point, 2 runs (12 atoms): 8 s (50 k-points) and 11 s (5×5×5 k-mesh) on 4 vCPUs (AMD EPYC).", "r²SCAN single point with band energies, 2 runs (12 atoms, 50 k-points): 12 s (bands at 18 k-points) and 16 s (bands at 32 k-points) on 4 vCPUs (AMD EPYC).", "r²SCAN+SOC single point with band energies (12 atoms, 50 k-points, with a search for the band edges over many further k-points): 8 s on 16 vCPUs (AMD EPYC).", "Together these used 12 vCPU-minutes.", "Of these, the runs added for a study of the band edges with spin–orbit coupling (methods run: r²SCAN, r²SCAN+SOC) used 5.3 vCPU-minutes.", "A calculation may also rest on runs that weren't added for it."]}}